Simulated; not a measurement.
{"formula": "Ba2DySbO6", "space_group": "Fm-3m", "property": "point defect", "of": {"defect": "interstitial H"}, "method": {"name": "HSE06 supercell at one k-point, with the atoms held where r²SCAN left them after a search in PBEsol, and corrected for its size", "program": "VASP 6.6.1, with our DFT code for the band gap and the permittivities, and pydefect 0.10.1 for the correction", "known_error": "Hydrogen's levels were 0.09 eV from measured ones on average in eight semiconductors, though in wide gaps it came out deep where a shallow state is also seen."}, "notes": ["Charges from +1 to −1 were calculated, in a supercell of 60 atoms whose images lie 10.3 Å apart. There, at one mean-value k-point, away from Γ, VASP relaxed nine defect structures with PBEsol, and then, with r²SCAN, the best at each charge that the defect held. A relaxation stops, often at its first step in the second functional, once it is predicted to gain under 4 meV more in the first or 8 meV in the second, and that gain is counted. One that runs out of steps may have up to 50 meV left. The size correction (after Kumagai and Oba) uses a static permittivity of 22.", "Only its likeliest places were calculated, so a lower one may have been missed. Only the nearest neighbours are listed, so longer bonds may be left out.", "The remaining notes are on the crystal's structure and ground state.", "Dy is calculated as trivalent, with its 4f electrons held in the core, so their moment and levels are left out. Its PAW file is pslibrary's, regenerated with an added f projector that was set by agreement with VASP.", "The gap in r²SCAN is usually too narrow, but the 4f levels that are left out, above all Pr's and Tb's, can really lie inside a wide gap, and make the real one narrower still.", "The ground state's values with spin–orbit coupling are our DFT code's without it, plus the changes that VASP finds in r²SCAN, since our DFT code can't add it with our PAW files that hold 4f electrons in the core."], "caution": "Some of these results are doubtful; see the notes after them.", "values": {"host_band_gap_eV": 5.64, "stable_charges": [1, -1], "transition_levels": [{"charges": "+1/-1", "above_valence_band_eV": 4.09, "below_conduction_band_eV": 1.54}]}, "structure": {"cell": {"a": 8.434}, "sites": [["Ba", "8c", 0.25, 0.25, 0.25], ["Dy", "4a", 0, 0, 0], ["Sb", "4b", 0.5, 0.5, 0.5], ["O", "24e", 0.2639, 0, 0]], "relaxed_in": "r²SCAN", "starting_structure": "a measured one from the Crystallography Open Database"}, "ground_state": {"method": "r²SCAN", "program": "our DFT code", "energy_above_hull_meV_per_atom": 0, "magnetic_order_without_4f_moments": "none"}, "notes_on_the_results": {"notes": ["VASP then ran HSE06 on four of the defect's structures and on the perfect cell, with the atoms held. Those are the states that were stable in r²SCAN or might become so, and the hybrid hasn't tested any other charge. The valence-band top is the perfect cell's highest level, moved by r²SCAN's step from its k-point to the true top, and the gap of 5.6 eV is HSE06's by our DFT code. These values leave out spin–orbit coupling, which hardly changes the ground state's gap. The 4f electrons of Dy are held in the core, so any band edge, level or trapping that they would bring is left out.", "As the Fermi level rises through the gap, the defect's charge goes from +1 to −1. (+1/−1) lies 4.09 eV above the valence-band top and 1.54 eV below the conduction-band bottom. It takes more than one electron at once (negative U), and there the charge 0 lies 0.76 eV higher.", "Counting from the valence-band top, the study from r²SCAN's energies, in the same gap, has (+1/−1) at 4.03 eV.", "At a charge of +1, it has 1 O at 0.98 Å. At a charge of −1, it has 1 Dy at 2.04 Å, 2 O at 2.28 Å and 2 Ba at 2.34 Å.", "HSE06 often makes so wide a gap too narrow, by a few tenths of an eV or, in the widest, by over 2 eV, so levels may lie further from one edge or both than is given, and one just inside the true gap may be missed."]}, "run_times": {"this_property": ["Our DFT code, r²SCAN single point (10 atoms, 4×4×4 k-mesh): 7 s on 4 vCPUs (Intel Xeon Platinum 8488C).", "Our DFT code, HSE06 single point with band energies (10 atoms, 4×4×4 k-mesh, bands at 1 k-point): 17 s on 16 vCPUs (Intel Xeon).", "Our DFT code, r²SCAN single point with band energies (10 atoms, 5×5×5 k-mesh, bands at 4 k-points): 6 s on 4 vCPUs (Intel Xeon).", "Our DFT code, r²SCAN DFPT Γ-point phonons, permittivity and Born charges with their ground state (10 atoms, 4×4×4 k-mesh, 4×4×4 k-mesh for the field's response in a reduced basis, 8×8×8 k-mesh for the sum of the electric susceptibility): 5.1 min on 4 vCPUs (Intel Xeon 6975P-C).", "pydefect, finite-size charge corrections, 16 runs: 2 to 3 s each on 4 vCPUs (AMD EPYC), summing to 37 s.", "Its runs, timed or not, include those on the perfect crystal, and the semilocal search for the defect's structures."]}}